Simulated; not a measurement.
{"formula": "La3AgSiS7", "space_group": "P6_3", "property": "spin–orbit splittings at the band edges", "method": {"name": "r²SCAN with spin–orbit coupling", "program": "dft", "known_error": "In our tests on 11 semiconductors with no atom heavier than tellurium, r²SCAN's split-off energies were typically 5% under the measured ones (in Carrier and Wei, arXiv:cond-mat/0403409), while its gaps are usually too narrow, and its spin splittings have had only one test against measurement (Sakano et al., arXiv:1205.3005)."}, "notes": ["The bands, and so the gap, were made self-consistent with spin–orbit coupling, with no atom moved.", "Coordinates of k are in the reciprocal axes of the conventional cell.", "The remaining notes are on the crystal's structure and ground state.", "r²SCAN puts Cu's and Ag's filled d levels too high, so such a compound's gap is typically 0.6 to 1.1 eV too narrow, and can close."], "structure": {"cell": {"a": 10.497, "c": 5.817}, "sites": [["Ag", "2a", 0, 0, 0], ["La", "6c", 0.121, 0.3596, 0.0363], ["Si", "2b", "1/3", "2/3", 0.6251], ["S", "2b", "1/3", "2/3", 0.2638], ["S", "6c", 0.0868, 0.2637, 0.5243], ["S", "6c", 0.1194, 0.5935, 0.7659]], "relaxed_in": "r²SCAN", "starting_structure": "a measured one from the Crystallography Open Database"}, "values": {"r²SCAN_gap_without_the_coupling_eV": 2.26, "r²SCAN_gap_with_the_coupling_eV": 2.24, "valence_top_at": "near k = (0, 0, 0.17)", "conduction_bottom_at": "K", "valence_spin_splitting_meV": 26, "conduction_spin_splitting_meV": 0}, "ground_state": {"method": "r²SCAN", "program": "dft", "energy_above_hull_meV_per_atom": 0, "magnetic_order": "none"}, "notes_on_the_results": {"notes": ["Without the coupling, neither edge is a threefold level that lies clear of the other bands, so no split-off energy is given.", "Spins at the valence edge: the band's two branches lie 26 meV apart. The edge lies 0.180 Å⁻¹ from Γ, where time reversal makes them meet, and 46 meV higher than the band there. That is more than the splitting, so the edge has been moved by something else, and no linear coefficient describes it. Close to Γ the band's branches part by 2αk, with α of 0.61 eV Å along [0 0 1] and next to nothing across it, which doesn't count as the edge's.", "Spins at the conduction edge: the band's two branches lie within 1 meV of each other. The edge is a valley away from the k-points at which time reversal makes them meet, so it has no linear coefficient."]}, "run_times": {"this_property": ["r²SCAN+SOC single point with band energies (24 atoms, 36 k-points, with a search for the band edges over many further k-points): 2.0 min on 16 vCPUs (AMD EPYC)."]}}